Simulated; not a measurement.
{"formula": "Lu3AuO6", "space_group": "P-1", "property": "refractive index and optical absorption", "method": {"name": "r²SCAN by independent particles, moved to HSE06's gap, without excitons, local fields, phonons or spin–orbit coupling", "program": "dft", "known_error": "In our tests on 54 crystals with direct gaps over 1.2 eV, it missed the refractive index measured below the gap by 3% on average, while Abbe numbers were about a quarter too high, and absorption near the edge was often only half the measured."}, "notes": ["If p, d or f levels of Au form a band edge, spin–orbit coupling mixes them, which can brighten a weak or forbidden transition, though not one that parity forbids, and can shrink the spread between polarisations.", "r²SCAN puts lutetium's filled 4f level too high, so it may form the valence top here or mix into it, where a real crystal's doesn't.", "If this gap lies between the filled and the empty d levels of Au, excitations within that shell can absorb light far below it.", "The onsets share the error of HSE06's gap. In our one test on a compound with trivalent Cu, Ag or Au, the mixed-valent AgO, HSE06's gap was a few tenths of an eV narrower than the measured one, though it often overstates other metals' gaps between d levels.", "Coordinates of k are in the reciprocal axes of the conventional cell.", "The remaining notes are on the crystal's structure and ground state.", "In our tests on compounds of Rh, Ir, Pd, Pt or Au with oxygen or a halogen, the gap in r²SCAN was typically 30 to 50% narrower than HSE06's, which may itself be too wide."], "values": {"refractive_index_at_long_wavelengths": 2.15, "electronic_permittivity": 4.61, "refractive_index_at_589_nm": 2.21, "refractive_index_at_589_nm_by_polarisation": {"at 36° from a": 2.01, "at 24° from c": 2.26, "nearly perpendicular to the ac plane": 2.35}, "birefringence_at_long_wavelengths": 0.287, "birefringence_at_589_nm": 0.342, "abbe_number": 23, "onset_of_direct_absorption_at_1_per_μm_eV": 3.65, "onset_above_band_gap_eV": 0.12, "onset_of_direct_absorption_at_10_per_μm_eV": 4.09, "direct_absorption_at_589_nm_per_μm": 0, "efficiency_of_an_ideal_solar_cell_0.5_μm_thick_by_direct_absorption_percent": 0.7}, "structure": {"cell": {"a": 3.471, "b": 5.456, "c": 6.958, "alpha": 89.3, "beta": 77.42, "gamma": 88.74}, "sites": [["Lu", "1a", 0, 0, 0], ["Lu", "2i", 0.3883, 0.5314, 0.2626], ["Au", "1b", 0, 0, 0.5], ["O", "2i", 0.1275, 0.1988, 0.7162], ["O", "2i", 0.1681, 0.6779, 0.6032], ["O", "2i", 0.4748, 0.2564, 0.0334]], "relaxed_in": "r²SCAN", "starting_structure": "a guess, made by putting other elements into another crystal's structure, and relaxing or resizing it with learned potentials"}, "ground_state": {"method": "r²SCAN", "program": "dft", "energy_above_hull_meV_per_atom": 0, "magnetic_order": "none"}, "notes_on_the_results": {"notes": ["Every transition is moved up by 1.31 eV, which makes the least direct gap 3.63 eV, as in HSE06. The band gap in HSE06 is 3.53 eV, and without phonons nothing is absorbed between the two.", "The transition across r²SCAN's least direct gap, at a point near k = (0.04, 0.47, −0.36), is weak: its Kane energy 2|p|²/m is 0.07 eV, as a mean over polarisations. No transition at that point up to 3.0 eV higher has a mean Kane energy of 1 eV.", "Some polarisation reaches 1 per μm at 3.63 eV, and at 4.01 eV all of them do, a spread of 0.38 eV. The first polarisation lies at 16° from c and the last at 34° from a, 83° apart.", "Up to 11 eV, the mean ε₂, smoothed by 0.1 eV, has peaks of 3.1 at 4.8 eV and 5.3 at 7.7 eV.", "In hindsight, the test on AgO probably shows no error of HSE06's."]}, "run_times": {"this_property": ["HSE06 single point with band energies (10 atoms, 84 k-points, bands at 7 k-points): 34 s on 16 vCPUs (Intel Xeon).", "r²SCAN single point with independent-particle optics (10 atoms, 128 k-points, 109 bands, k·p interpolation between the k-points): 97 s on 4 vCPUs (Intel Xeon).", "r²SCAN single point with independent-particle optics (10 atoms, 128 k-points, 1 k-point for the optics, 30 empty bands): 43 s on 4 vCPUs (Intel Xeon).", "Together these used 18 vCPU-minutes."]}}